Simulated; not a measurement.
{"formula": "Be2TeS", "space_group": "I-42d", "property": "point defect", "of": {"defect": "interstitial H"}, "method": {"name": "HSE06 supercell at one k-point, with the atoms held where r²SCAN left them after a search in PBEsol, and corrected for its size", "program": "VASP 6.6.1, with our DFT code for the band gap and the permittivities, and pydefect 0.10.1 for the correction", "known_error": "Hydrogen's levels were 0.09 eV from measured ones on average in eight semiconductors."}, "notes": ["Charges from +1 to −1 were calculated, in a supercell of 48 atoms whose images lie 9.8 Å apart. There, at one mean-value k-point, away from Γ, VASP relaxed eleven defect structures with PBEsol, and then, with r²SCAN, the best at each charge that the defect held. A relaxation stops, often at its first step in the second functional, once it is predicted to gain under 4 meV more in the first or 8 meV in the second, and that gain is counted. One that runs out of steps may have up to 50 meV left. The size correction (after Kumagai and Oba) uses a static permittivity of 8.0 to 8.1 by axis.", "Only its likeliest places were calculated, so a lower one may have been missed. Only the nearest neighbours are listed, so longer bonds may be left out.", "The remaining notes are on the crystal's structure and ground state.", "The gap in r²SCAN is typically 20 to 30% too narrow, by our tests.", "With spin–orbit coupling a gap in r²SCAN is usually too narrow, so it needn't be nearer the real one than the gap without."], "caution": "Some of these results are doubtful; see the notes after them.", "values": {"host_band_gap_eV": 2.99, "stable_charges": [1, -1], "transition_levels": [{"charges": "+1/-1", "above_valence_band_eV": 1.28, "below_conduction_band_eV": 1.71}]}, "structure": {"cell": {"a": 5.266, "c": 10.492}, "sites": [["Be", "8d", 0.2965, 0.25, 0.125], ["Te", "4a", 0, 0, 0], ["S", "4b", 0, 0, 0.5]], "relaxed_in": "r²SCAN", "starting_structure": "a calculated one from the Alexandria database"}, "ground_state": {"method": "r²SCAN", "program": "our DFT code", "energy_above_hull_meV_per_atom": 72, "magnetic_order": "none"}, "notes_on_the_results": {"notes": ["VASP then ran HSE06 on four of the defect's structures and on the perfect cell, with the atoms held. Those are the states that were stable in r²SCAN or might become so, and the hybrid hasn't tested any other charge. The valence-band top is the perfect cell's highest level, moved by r²SCAN's step from its k-point to the true top, and the gap of 3.0 eV is HSE06's by our DFT code. These values leave out spin–orbit coupling, which narrows the ground state's gap by 0.12 eV.", "As the Fermi level rises through the gap, the defect's charge goes from +1 to −1. (+1/−1) lies 1.28 eV above the valence-band top and 1.71 eV below the conduction-band bottom. It takes more than one electron at once (negative U), and there the charge 0 lies 0.44 eV higher.", "Counting from the valence-band top, the study from r²SCAN's energies, in the same gap, has (+1/−1) at 1.26 eV.", "At a charge of +1, it has 1 S at 1.36 Å, and one Be atom has moved 0.8 Å away from it. At a charge of −1, it has 2 Be at 1.43 Å.", "HSE06 often makes so wide a gap too narrow, by a few tenths of an eV or, in the widest, by over 2 eV, so levels may lie further from one edge or both than is given, and one just inside the true gap may be missed."]}, "run_times": {"this_property": ["Our DFT code, HSE06 single point with band energies (8 atoms, 75 k-points, bands at 1 k-point): 39 s on 16 vCPUs (Intel Xeon).", "Our DFT code, r²SCAN single point with band energies (8 atoms, 147 k-points, bands at 4 k-points): 8 s on 4 vCPUs (Intel Xeon).", "Our DFT code, r²SCAN DFPT Γ-point phonons, permittivity and Born charges with their ground state (8 atoms, 5×5×5 k-mesh, further k-points of its own for the field's response): 18 s on 16 vCPUs (AMD EPYC).", "pydefect, finite-size charge corrections, 22 runs: 2 to 3 s each on 4 vCPUs (Intel Xeon), summing to 57 s.", "Its runs, timed or not, include those on the perfect crystal, and the semilocal search for the defect's structures."]}}